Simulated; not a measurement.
{"formula": "ZrO2", "space_group": "Pca2_1", "property": "a dopant's or impurity's charge states, levels and formation energy", "of": {"defect": "interstitial As"}, "series": ["Guests between the atoms in ZrO2 (Pca2_1)", "As between the atoms in different crystals"], "results": {"r²SCAN": {"method": {"name": "r²SCAN supercell at one k-point, searched from several starting structures in PBEsol, corrected for its size, and set against HSE06's band edges, with the energies of the states that are stable or nearly so from a larger supercell of 192 atoms", "program": "VASP 6.6.1 for the supercells and the alignment of the band edges, and our DFT code for the host's permittivities, gap in HSE06 and competing phases, with our own scripts for the search, the relaxations and the size correction", "known_error": "As it's run here, against 10 measured levels of interstitials (all in Si or Ge), this method was 0.08 eV off on average, or 7% of the gap (18% at worst), where guessing mid-gap is 27% off. Any that it didn't find in the gap (2) count as at its edge. That passed our mark. The tests of the method as it's run here weren't blind: the calculation, and our rules for which values count, were refined after results on those cases had been seen, though nothing was fitted to them. Formation energies were checked only for 8 interstitial 3d metals in Si, and were 0.43 eV (16%) from measured ones on average, and mostly too low.", "formation_energies": "They are VASP's, all lowered by 0.15 eV, which is our DFT code's difference from it on single points at a charge of +3, each with its own elements. That is because VASP's PAW files here are lighter."}, "values": {"host_band_gap_in_HSE06_eV": 5.5, "stable_charges": null, "transition_levels": [{"charges": "+5/+3", "above_valence_band_eV": null, "below_conduction_band_eV": null}, {"charges": "+3/+1", "above_valence_band_eV": 3.08, "below_conduction_band_eV": 2.41}, {"charges": "+1/-3", "above_valence_band_eV": 3.56, "below_conduction_band_eV": 1.94}], "formation_energy_with_fermi_level_at_valence_band_top_eV": {"+5": null, "+4": -3.81, "+3": -2.55, "+2": 0.99, "+1": 3.61, "0": 7.4, "-1": 10.97, "-2": 14.64, "-3": 17.84}, "formation_energy_with_fermi_level_in_mid_gap_eV": 5.69, "growth_for_these_energies": {"favours_the_defect": "most", "chemical_potentials_from_elements_at_0_K_eV": {"As": 0.0}, "in_equilibrium_with": ["elemental As"]}, "capture_of_a_carrier": {"charge_before": 2, "captures": "electron", "zero_phonon_line_eV": 2.87, "relaxation_energy_eV": 1.12, "mean_phonon_energy_meV": null, "huang_rhys_factor": null, "classical_barrier_to_nonradiative_capture_eV": null, "emission_peak_if_radiative_eV": 1.75, "emission_width_at_300_K_eV": 0.67}}, "bader_charges": {"method": "Bader's partition of r²SCAN's density in our DFT code, on VASP's structures and spins, in units of e. They are usually much smaller than formal charges.", "by_the_cell's_charge": {"+5": {"guest": 2.88, "nearest_neighbours": [{"element": "O", "count": 6, "mean_charge": -1.31, "in_the_perfect_crystal": -1.35}]}, "+3": {"guest": 1.84, "nearest_neighbours": [{"element": "O", "count": 3, "mean_charge": -1.31, "in_the_perfect_crystal": -1.35}]}, "+1": {"guest": 0.78, "nearest_neighbours": [{"element": "O", "count": 2, "mean_charge": -1.3, "in_the_perfect_crystal": -1.35}]}, "−3": {"guest": -1.25, "nearest_neighbours": [{"element": "Zr", "count": 4, "mean_charge": 2.5, "in_the_perfect_crystal": 2.69}, {"element": "O", "count": 5, "mean_charge": -1.35, "in_the_perfect_crystal": -1.35}]}, "−5": {"guest": -1.29, "nearest_neighbours": [{"element": "Zr", "count": 4, "mean_charge": 2.39, "in_the_perfect_crystal": 2.69}, {"element": "O", "count": 5, "mean_charge": -1.35, "in_the_perfect_crystal": -1.35}]}}}, "second_code": {"method": "Our DFT code repeated the stable states in r²SCAN as single points on VASP's structures and spins, with its own PAW files and its own energies of the elements. It then searched each for a lower electronic state, with the spin free and the atoms held. The structures, the band edges, any change in a larger supercell and any hydrogen-like estimate are taken from the first calculation, so those aren't checked.", "levels_above_valence_band": {"(+3/+1)": {"VASP_eV": 3.08, "dft_eV": 3.12, "difference_as_percent_of_the_gap": 0.6}, "(+1/−3)": {"VASP_eV": 3.56, "dft_eV": 3.56, "difference_as_percent_of_the_gap": 0.0}}, "formation_energy_from_the_elements_in_mid_gap": {"VASP_eV": 5.84, "dft_eV": 5.69, "difference_as_percent": -2.5}, "search_by_charge": {"+5": "It found no state more than 0.05 eV lower.", "+3": "It found no state more than 0.05 eV lower.", "+1": "It found no state more than 0.05 eV lower.", "−3": "It found no state more than 0.05 eV lower.", "−5": "It found no state more than 0.05 eV lower."}}, "g0w0": {"method": "Our DFT code ran G₀W₀ from r²SCAN, without spin–orbit coupling, on the host's own cell, with a k-mesh of 3×3×3, and on the defect's closed shells, with the supercell's 96 sites and one k-point. A closed shell's quasiparticle gives the level with the atoms held, and our own code corrects that for the cell's size, taking its charge as a point. VASP's energy of the relaxation that follows is added where an electron leaves, and subtracted where one arrives. A level that takes several electrons at once is the mean of its steps. These levels weren't converged in the cell's size or checked against measurements, and a d or f level can depend strongly on the functional from which G₀W₀ starts.", "host's_gap_eV": 5.74, "levels": {"(+1/−3)": {"r²SCAN's_level_as_percent_of_HSE06's_gap": 65, "no_value_in_G₀W₀": "Some of the charge went to a band."}}}}, "HSE06": {"method": {"name": "HSE06 supercell at one k-point, with the atoms relaxed from where r²SCAN left them after a search in PBEsol, and corrected for its size, with r²SCAN's changes of energy in a larger supercell of 192 atoms", "program": "Our DFT code, after the semilocal runs in VASP 6.6.1, with our own scripts for the search, the relaxations and the size correction", "known_error": "As it's run here, against 9 measured levels of interstitials (all in Si or Ge), this method was 0.13 eV off on average, or 12% of the gap (28% at worst), where guessing mid-gap is 26% off. Any that it didn't find in the gap (2) count as at its edge. That missed our pass mark, since it lacked over a fifth of the levels. It gave no value for 1 more. The tests of the method as it's run here weren't blind: the calculation, and our rules for which values count, were refined after results on those cases had been seen, though nothing was fitted to them."}, "values": {"host_band_gap_eV": 5.53, "stable_charges": null, "transition_levels": [{"charges": "+5/+3", "above_valence_band_eV": null, "below_conduction_band_eV": null}, {"charges": "+3/+1", "above_valence_band_eV": 3.22, "below_conduction_band_eV": 2.31}, {"charges": "+1/-3", "above_valence_band_eV": 3.68, "below_conduction_band_eV": 1.84}, {"charges": "-3/-5", "above_valence_band_eV": null, "below_conduction_band_eV": null}]}}, "DD-RSH-CAM": {"method": {"name": "DD-RSH-CAM supercell at one k-point, with the atoms relaxed from where r²SCAN left them after a search in PBEsol, and corrected for its size, with r²SCAN's changes of energy in a larger supercell of 192 atoms", "program": "Our DFT code, after the semilocal runs in VASP 6.6.1, with our own scripts for the search, the relaxations and the size correction", "known_error": "As it's run here, against 9 measured levels of interstitials (all in Si or Ge), this method was 0.23 eV off on average, or 20% of the gap (54% at worst), and mostly too high, where guessing mid-gap is 26% off. Any that it didn't find in the gap (2) count as at its edge. That missed our pass mark, since it lacked over a fifth of the levels. It gave no value for 1 more. The tests of the method as it's run here weren't blind: the calculation, and our rules for which values count, were refined after results on those cases had been seen, though nothing was fitted to them."}, "values": {"host_band_gap_eV": 6.48, "stable_charges": null, "transition_levels": [{"charges": "+5/+3", "above_valence_band_eV": null, "below_conduction_band_eV": null}, {"charges": "+3/+1", "above_valence_band_eV": 3.95, "below_conduction_band_eV": 2.53}, {"charges": "+1/-3", "above_valence_band_eV": 4.34, "below_conduction_band_eV": 2.14}, {"charges": "-3/-5", "above_valence_band_eV": null, "below_conduction_band_eV": null}]}}}, "agreement": "This defect has no settled list of stable charges in r²SCAN, HSE06 or DD-RSH-CAM, so the functionals aren't compared on those, or on whether it has donor or acceptor levels. Of the levels that can be compared, (+3/+1) differs most: r²SCAN, HSE06 and DD-RSH-CAM put it 56%, 58% and 61% of the way up their gaps, and differ by 5% of the gap. Levels that aren't settled in r²SCAN, HSE06 and DD-RSH-CAM are left out of this comparison, and may differ more. These results aren't independent: the hybrids start from r²SCAN's structures and spins, or from each other's, and try no other charge, and r²SCAN takes HSE06's band edges.", "formation_energy_from_the_elements_in_mid_gap": {"about": "The guest comes from its element at 0 K, and any atom that it replaces returns to its own, so no compound limits their chemical potentials. The Fermi level is in the middle of HSE06's gap, and each method has its own lowest charge there. The elements have r²SCAN's structures and magnetic orders in each method, but for weak moments and moves worth under 0.05 eV, and any change that r²SCAN found in a larger supercell is added in each. Unless it's noted otherwise, the r²SCAN and rev-vdW-DF2 values are VASP's, shifted by our DFT code's difference from it on single points in r²SCAN. The HSE06 value comes from the same code and supercells as its levels, with no dispersion forces. The rev-vdW-DF2 value comes from single points in VASP on r²SCAN's structures and spins, at each charge within 0.5 eV of the lowest in r²SCAN. HSE06's and rev-vdW-DF2's formation energies haven't been checked against measurements.", "r²SCAN": {"program": "VASP, shifted towards our DFT code", "charge": 3, "energy_eV": 5.69}, "HSE06": {"no_value": "It isn't settled in this method."}, "rev-vdW-DF2": {"program": "VASP, shifted towards our DFT code", "charge": 3, "energy_eV": 5.82}, "agreement": {"on_the_sign": "they agree", "spread_eV": 0.13, "spread_as_percent_of_the_mean_size": 2}}, "explaining_quantities": {"about": "These are for the first supercell, and the charges that came out stable, except those whose energy is only an estimate. Each functional relaxes from the last one's structure, and stops once it's predicted to gain under 8 meV more (16 in r²SCAN, after its first step), so distances may be a few hundredths of an Å off its own minimum, or still the last one's. One k-point can split bonds that should be equal, by as much as 6% for a soft centre in a narrow gap, and so a splitting of that size doesn't show a real distortion. A guest's move off its site may be false too. Orbitals are Kohn–Sham ones at the supercell's one k-point, which misses the band edges, and count from that functional's own valence-band top with no correction for the cell's charge, so they aren't transition levels. The nearest atoms needn't all be bonded.", "host_band_edges_on_r²SCAN's_structure_with_the_mean_potentials_aligned": {"r²SCAN": {"valence_band_top_eV": 0.0, "conduction_band_bottom_eV": 4.39}, "HSE06": {"valence_band_top_eV": -0.73, "conduction_band_bottom_eV": 4.77}}, "host_static_permittivity_in_r²SCAN_principal_values": [21.9, 27.6, 28.1], "r²SCAN": {"moments_and_shares": "within VASP's atomic spheres", "by_charge": {"+5": {"is_settled": false, "nearest_atoms_Å": {"O": [1.8, 1.82, 1.82, 1.83, 1.83, 1.84]}, "largest_move_of_a_host_atom_Å": 0.95, "the_cell's_moment_μB": 0, "highest_filled_orbital": {"eV": -0.08, "percent_on_the_guest": 0}, "lowest_empty_orbital": {"eV": 4.09, "percent_on_the_guest": 15}}, "+3": {"is_settled": false, "nearest_atoms_Å": {"O": [1.74, 1.77, 1.84, 2.17]}, "largest_move_of_a_host_atom_Å": 1.62, "the_cell's_moment_μB": 0, "highest_filled_orbital": {"eV": 0.17, "percent_on_the_guest": 19}, "lowest_empty_orbital": {"eV": 3.98, "percent_on_the_guest": 1}}, "+1": {"is_settled": false, "nearest_atoms_Å": {"O": [1.83, 1.89, 2.26, 2.32]}, "largest_move_of_a_host_atom_Å": 1.31, "the_cell's_moment_μB": 0, "highest_filled_orbital": {"eV": 1.48, "percent_on_the_guest": 34}, "lowest_empty_orbital": {"eV": 4.06, "percent_on_the_guest": 2}}, "-3": {"is_settled": false, "nearest_atoms_Å": {"Zr": [2.45, 2.49, 2.55, 2.86, 3.01], "O": [2.75, 2.79, 2.83, 2.9, 2.95, 3.04, 3.05]}, "largest_move_of_a_host_atom_Å": 2.93, "the_cell's_moment_μB": 0, "highest_filled_orbital": {"eV": 1.75, "percent_on_the_guest": 41}, "lowest_empty_orbital": {"eV": 4.23, "percent_on_the_guest": 1}}, "-5": {"is_settled": false, "nearest_atoms_Å": {"Zr": [2.49, 2.52, 2.57, 2.84, 3.04], "O": [2.75, 2.83, 2.84, 2.89, 2.96, 3.04, 3.06]}, "largest_move_of_a_host_atom_Å": 2.99, "the_cell's_moment_μB": 0, "highest_filled_orbital": {"eV": 3.31, "percent_on_the_guest": 3}, "lowest_empty_orbital": {"eV": 4.41, "percent_on_the_guest": 0}}}}, "HSE06": {"moments_and_shares": "Hirshfeld's and Voronoi's, in our DFT code", "by_charge": {"+5": {"is_settled": false, "nearest_atoms_Å": {"O": [1.79, 1.8, 1.81, 1.81, 1.82, 1.82]}, "largest_move_of_a_host_atom_Å": 0.94, "the_cell's_moment_μB": 0, "highest_filled_orbital": {"eV": -0.09, "percent_on_the_guest": 0}, "lowest_empty_orbital": {"eV": 5.32, "percent_on_the_guest": 8}}, "+3": {"is_settled": false, "nearest_atoms_Å": {"O": [1.73, 1.75, 1.81, 2.21]}, "largest_move_of_a_host_atom_Å": 1.62, "the_cell's_moment_μB": 0, "highest_filled_orbital": {"eV": 0.34, "percent_on_the_guest": 22}, "lowest_empty_orbital": {"eV": 5.11, "percent_on_the_guest": 1}}, "+1": {"is_settled": false, "nearest_atoms_Å": {"O": [1.82, 1.87, 2.28, 2.35]}, "largest_move_of_a_host_atom_Å": 1.3, "the_cell's_moment_μB": 0, "highest_filled_orbital": {"eV": 1.8, "percent_on_the_guest": 38}, "lowest_empty_orbital": {"eV": 5.2, "percent_on_the_guest": 3}}, "-3": {"is_settled": false, "nearest_atoms_Å": {"Zr": [2.48, 2.51, 2.56, 2.86, 3.0], "O": [2.74, 2.79, 2.83, 2.89, 2.93, 3.03, 3.04]}, "largest_move_of_a_host_atom_Å": 2.93, "the_cell's_moment_μB": 0, "highest_filled_orbital": {"eV": 2.15, "percent_on_the_guest": 47}, "lowest_empty_orbital": {"eV": 5.32, "percent_on_the_guest": 2}}, "-5": {"is_settled": false, "nearest_atoms_Å": {"Zr": [2.48, 2.52, 2.58, 2.84, 3.03], "O": [2.75, 2.84, 2.84, 2.88, 2.94, 3.03, 3.07]}, "largest_move_of_a_host_atom_Å": 2.99, "the_cell's_moment_μB": 0, "highest_filled_orbital": {"eV": 3.74, "percent_on_the_guest": 4}, "lowest_empty_orbital": {"eV": 5.52, "percent_on_the_guest": 2}}}}, "DD-RSH-CAM": {"moments_and_shares": "Hirshfeld's and Voronoi's, in our DFT code", "by_charge": {"+5": {"is_settled": false, "nearest_atoms_Å": {"O": [1.79, 1.79, 1.81, 1.81, 1.81, 1.82]}, "largest_move_of_a_host_atom_Å": 0.92, "the_cell's_moment_μB": 0, "highest_filled_orbital": {"eV": -0.07, "percent_on_the_guest": 0}, "lowest_empty_orbital": {"eV": 6.34, "percent_on_the_guest": 6}}, "+3": {"is_settled": false, "nearest_atoms_Å": {"O": [1.71, 1.73, 1.8, 2.23]}, "largest_move_of_a_host_atom_Å": 1.6, "the_cell's_moment_μB": 0, "highest_filled_orbital": {"eV": 0.55, "percent_on_the_guest": 24}, "lowest_empty_orbital": {"eV": 6.14, "percent_on_the_guest": 1}}, "+1": {"is_settled": false, "nearest_atoms_Å": {"O": [1.8, 1.85, 2.31, 2.36]}, "largest_move_of_a_host_atom_Å": 1.29, "the_cell's_moment_μB": 0, "highest_filled_orbital": {"eV": 2.12, "percent_on_the_guest": 40}, "lowest_empty_orbital": {"eV": 6.13, "percent_on_the_guest": 2}}, "-3": {"is_settled": false, "nearest_atoms_Å": {"Zr": [2.49, 2.51, 2.56, 2.9, 3.02], "O": [2.74, 2.8, 2.85, 2.89, 2.94, 3.01, 3.08]}, "largest_move_of_a_host_atom_Å": 2.94, "the_cell's_moment_μB": 0, "highest_filled_orbital": {"eV": 2.47, "percent_on_the_guest": 48}, "lowest_empty_orbital": {"eV": 6.23, "percent_on_the_guest": 2}}, "-5": {"is_settled": false, "nearest_atoms_Å": {"Zr": [2.49, 2.54, 2.57, 2.89, 3.04], "O": [2.75, 2.85, 2.87, 2.88, 2.95, 3.03, 3.1]}, "largest_move_of_a_host_atom_Å": 2.99, "the_cell's_moment_μB": 0, "highest_filled_orbital": {"eV": 4.05, "percent_on_the_guest": 5}, "lowest_empty_orbital": {"eV": 6.44, "percent_on_the_guest": 2}}}}}, "structure": {"host": {"relaxed_in": "r²SCAN", "relaxed_by": "our DFT code", "cell": {"a": 5.286, "b": 5.072, "c": 5.097}, "sites": [["Zr", "4a", 0.0306, 0.2335, 0], ["O", "4a", 0.1342, 0.4323, 0.3583], ["O", "4a", 0.2294, 0.9637, 0.7512]], "starting_structure": "a calculated one from the Materials Project"}, "defect_in_r²SCAN": {"supercell_vectors_Å": [[10.572, 0.0, 0.0], [5.286, -10.144, 0.0], [5.286, 0.0, -10.195]], "the_16_nearest_atoms_from_the_guest_by_charge_Å": {"+5, not settled": [["O", -0.18, 1.18, -1.36], ["O", -1.16, 1.07, 0.91], ["O", -1.2, -1.14, -0.77], ["O", 1.29, 0.97, 0.86], ["O", 1.33, -0.88, -0.9], ["O", 0.03, -1.28, 1.32], ["Zr", -2.82, 0.1, 0.01], ["Zr", 0.71, -2.78, -0.16], ["Zr", 0.73, 2.82, -0.13], ["Zr", 0.96, -0.11, 2.8], ["Zr", 1.05, 0.22, -2.86], ["O", 2.32, 1.5, -1.43], ["Zr", 3.27, 0.14, -0.11], ["O", 2.64, -0.94, 1.7], ["O", -2.81, -1.01, 1.75], ["O", 0.04, -1.47, -3.47]], "+3, not settled": [["O", 1.18, 1.1, -0.65], ["O", 0.65, -1.09, 1.23], ["O", 0.41, -1.25, -1.28], ["O", -0.25, 1.2, 1.79], ["Zr", -2.38, 0.64, 0.17], ["O", -2.23, -0.89, 1.44], ["O", -1.64, 2.24, -0.65], ["O", -2.58, -0.84, -1.27], ["Zr", 2.0, -2.29, -0.03], ["Zr", 1.59, 0.16, -2.64], ["Zr", 1.59, 0.27, 2.66], ["O", 2.93, -0.79, -1.27], ["O", -0.27, 1.18, -3.16], ["O", 3.17, -0.8, 1.31], ["Zr", -1.19, -2.17, -2.53], ["Zr", 1.9, 2.99, 0.0]], "+1, not settled": [["O", -0.63, 1.31, -1.11], ["O", -0.02, -1.35, -1.32], ["O", 0.02, -1.7, 1.48], ["O", 0.86, 1.0, 1.91], ["Zr", 2.49, 0.48, 0.25], ["Zr", -1.01, -0.02, 2.52], ["Zr", -1.47, -2.33, 0.03], ["O", -2.51, -0.85, -1.28], ["Zr", -1.13, 0.05, -2.73], ["O", 2.05, 2.14, -0.7], ["O", -1.89, 1.72, 1.76], ["O", -2.67, -1.0, 1.31], ["Zr", -1.44, 2.87, -0.02], ["O", 2.91, -0.94, -1.23], ["O", 2.82, -1.07, 1.45], ["O", 0.71, 1.08, -3.34]], "-3, not settled": [["Zr", -2.36, -0.27, 0.61], ["Zr", 0.84, 2.31, 0.38], ["Zr", 0.46, -0.77, -2.39], ["O", -0.56, -2.4, -1.22], ["O", 2.0, -1.64, -1.04], ["O", -0.79, -2.19, 1.62], ["Zr", 0.36, -0.63, 2.77], ["O", 2.63, 1.19, -0.3], ["O", 1.23, 1.22, 2.38], ["Zr", 0.75, -2.91, 0.29], ["O", 2.0, -1.64, 1.6], ["O", -1.56, 0.17, 2.61], ["O", -2.37, 1.77, 0.82], ["O", -0.77, 3.02, -0.98], ["O", -1.27, 0.36, -3.02], ["O", 1.35, 1.03, -2.91]], "-5, not settled": [["Zr", 0.88, 2.3, 0.37], ["Zr", -2.42, -0.42, 0.56], ["Zr", 0.49, -0.77, -2.4], ["O", -0.55, -2.4, -1.22], ["O", 2.03, -1.66, -1.06], ["O", -0.73, -2.23, 1.6], ["Zr", 0.37, -0.64, 2.75], ["O", 2.62, 1.17, -0.33], ["O", 1.29, 1.2, 2.38], ["Zr", 0.78, -2.92, 0.28], ["O", -2.38, 1.65, 0.93], ["O", 2.04, -1.64, 1.57], ["O", -1.6, 0.07, 2.69], ["O", -0.75, 2.98, -0.99], ["O", -1.26, 0.3, -3.0], ["O", 1.36, 1.01, -2.91]]}}}, "notes": {"on all the methods": ["Charges from +5 to −5 were calculated, in a supercell of 96 atoms whose images lie 10.6 Å apart. There, at one mean-value k-point, away from Γ, VASP relaxed 218 defect structures with PBEsol, and then, with r²SCAN, the best at each charge that the defect held. A relaxation stops, often at its first step in the second functional, once it is predicted to gain under 4 meV more in the first or 8 meV in the second (16 after its first step), and that gain is counted. One that runs out of steps may have up to 50 meV left. The size correction (after Kumagai and Oba) uses a static permittivity of 22 to 28 by axis. Of the structures in PBEsol, 120 began from random places, at charges of +5, +3, +2, +1, 0, −1, −2, −3, −4 and −5, and five of these came to no usable end. Where PBEsol left other forms near the best there, the lowest few were relaxed in r²SCAN too. Last, 14 in PBEsol began from the best structure of a nearby charge. That stage, with its finds carried to nearby charges, lowered the first supercell's own state by 0.43 eV at +4, 0.41 eV at +3, 0.28 eV at 0, 0.11 eV at −2, 0.35 eV at −3, 0.45 eV at −4 and 0.81 eV at −5. Since the first supercell's size can decide between close structures, two more of them, at charges of +5 and +3, were relaxed in r²SCAN in a larger one too. No clearly lower state came of that.", "Only its likeliest places and some random ones were calculated, so a lower one may have been missed.", "A guest that takes a host atom's site, and leaves that atom between the others, can count as this defect too, but the search often misses such forms. The values aren't compared with those of the two as separate defects, which may cost less.", "At a charge of −3 and −5 it has in effect taken one O's site in the first supercell, so the atom without a site is the host's.", "Only the nearest neighbours are listed, so longer bonds may be left out.", "Every value leaves out spin–orbit coupling, which in r²SCAN hardly changes the host's gap.", "The host was relaxed with its symmetry kept. On a coarser k-mesh that both codes took, VASP's gap with the supercell's PAW files differs from our DFT code's in HSE06 by +0.004 eV (+0.1%), and in DD-RSH-CAM by +0.013 eV (+0.2%).", "DD-RSH-CAM's share of exact exchange comes from the electronic permittivity in r²SCAN, and wasn't made self-consistent. Fitted to the screening in the random-phase approximation on r²SCAN's bands, its inverse range is 1.49 Å⁻¹.", "The search can still miss a lower structure. In 91 settled defects of a random sample, twelve further random starting structures at each charge that they held lowered the least energy at some Fermi level by over 0.1 eV in 11, in r²SCAN's first supercell. The median of those falls was 0.4 eV (17% of the gap), and the largest 1.9 eV. Counting unstable charges too, 27 of 424 states fell by over 0.1 eV. This record's values include no such further random structures.", "At a charge of +4, +3, 0, −2, −3 and −4, the stage with random starts replaced the search's earlier state, for a gain of under 0.5 eV. That earlier state may not have gone on to any larger supercell or hybrid, where it could be the lower. ", "To scale any error here, 0.1 eV is 1.8% of this crystal's gap in HSE06. The tests and other runs of ours that the methods' notes cite mostly used earlier builds of the programs."], "on r²SCAN": ["Aligned by the mean electrostatic potential, HSE06's valence-band top lies 0.73 eV below r²SCAN's, and its conduction-band bottom 0.38 eV above r²SCAN's, whose gap is 4.39 eV with the supercell's settings. Unless it is said below, a deep level stays put while those edges move, so its depth changes by that edge's shift.", "With r²SCAN, VASP also relaxed the states that are stable or nearly so in a larger supercell, of 192 atoms whose images lie 14.4 Å apart, and corrected them likewise. That changed their energies by +0.88 eV at +5, +0.85 eV at +4, +0.27 eV at +3, 0.00 eV at +2, 0.00 eV at +1, −0.02 eV at 0, +0.18 eV at −1, −0.09 eV at −2, −0.14 eV at −3, −0.25 eV at −4 and −0.35 eV at −5. The results include those changes, while the structures and the relaxation that follows a capture are the first cell's. Any other charge takes the change of the nearest one that was repeated. Counting from the valence-band top, the first cell alone gave (+5/+3) at 2.35 eV; (+3/+1) at 3.22 eV; (+1/−1) at 3.59 eV; (−1/−3) at 3.59 eV; (−3/−5) at 5.03 eV. Not all of that is settled. A still larger cell might move (+5/+3), (+3/+1), (−3/−5) and the formation energy by up to as much again, either way.", "The level (+3/+1) takes more than one electron at once (negative U), and there the charge +2 lies 0.46 eV higher. The level (+1/−3) takes more than one electron at once (negative U), and there the charge 0 lies 0.23 eV higher, −1 lies 0.24 eV higher and −2 lies 0.36 eV higher.", "At a charge of −3, it has 4 Zr at 2.45 to 2.86 Å and 5 O at 2.75 to 2.95 Å, and one O atom has moved 2.9 Å away from it. At a charge of −5, it has 4 Zr at 2.49 to 2.84 Å and 5 O at 2.75 to 2.96 Å, and one O atom has moved 3.0 Å away from it. At a charge of +1, it has 2 O at 1.83 to 1.89 Å, and one Zr atom has moved 1.3 Å away from it. At a charge of +3, it has 3 O at 1.74 to 1.84 Å, and one Zr atom has moved 1.6 Å away from it. At a charge of +5, it has 6 O at 1.80 to 1.84 Å, and one O atom has moved 0.9 Å towards it.", "At a charge of −1 it or the atoms near it can rearrange, but the best such structure that was found misses being stable by 0.24 eV where it comes nearest: it has 1 O at 1.97 Å, and one O atom has moved 1.9 Å away from it.", "At a charge of +2 the defect can capture an electron from the conduction-band bottom, which frees 2.87 eV. The atoms then rearrange, by 20.6 amu^½ Å in mass-weighted distance, and give 1.12 eV to phonons, so the emission peaks at 1.75 eV. Of that relaxation, 0.33 eV is the correction for the cell's size, mostly for the ions' polarisation beyond it. The motion and its forces are only those within the cell. An atom moves by 1.5 Å or more, even to the nearest copy of the final structure. Any error in HSE06's gap passes into these energies. This capture is at the level (+2/+1), 2.63 eV above the valence-band top and 2.87 eV below the conduction-band bottom. That isn't among the levels above, since the state at a charge of +2 misses being stable by 0.46 eV where it comes nearest. In that state, with one unpaired electron and 67% of the atoms' spin on one As, one O and one Zr, it has 4 O at 1.81 to 2.20 Å. One pair of parabolas doesn't describe so long a move, so the phonons' energy, the Huang–Rhys factor and the barrier can't be trusted. The electron is taken from its band's edge, though by this method it first traps itself in this crystal, by perhaps 0.28 eV, which would lower the zero-phonon line by as much. In our tests of an earlier version of this method in GaN, emission peaks were 0.15 to 0.9 eV too low, or 4 to 26% of its gap.", "At a charge of +5 the search's last stage found a form 0.7 eV lower in PBEsol. It isn't counted, since it moved atoms too far out for this cell, may have distorted the crystal as a whole, or didn't settle in r²SCAN, so such a state isn't ruled out, and the energy and levels at that charge may be off by as much. At a charge of +5 the correction for the cell's size is 2.2 eV. It takes the charge as a point, and hasn't been tested here at so high a charge, so what rests on that state is less sure than usual.", "At a charge of −5, but for the move of the conduction-band bottom to HSE06's, electrons are bound hardly more deeply than in the perfect crystal, if at all, and may lie on the host. So that charge isn't counted. At a charge of +5 a lower form was found that couldn't be counted, so its energy and levels aren't settled. Whether a charge more negative than −3 is stable isn't known, since that turns on an energy that this method can't give.", "These numbers aren't settled, and are only for information. The charges that came out stable are +5, +3, +1, −3 and −5. With the Fermi level at the valence-band top, the formation energy came out at −6.65 eV at a charge of +5, 22.84 eV at −4 and 27.68 eV at −5. Counted from the valence-band top, the runs put the level (+5/+3) at 2.05 eV and the level (−3/−5) at 4.92 eV.", "With the Fermi level less than 0.85 eV above the valence-band top its energy is below zero, so it would form until it had pushed the Fermi level back.", "The size correction reaches 2.2 eV in the first supercell, so the energy at a charge of +5 is less sure. HSE06 often makes so wide a gap too narrow, by a few tenths of an eV or, in the widest, by over 2 eV, so levels may lie further from one edge or both than is given, and one just inside the true gap may be missed. The edges' error also passes into the formation energies of charged states, and of those with a shallow or localised carrier.", "The chemical potentials rest on energies at 0 K in r²SCAN, by our DFT code, of the elements, the host and any competing phases, each relaxed within its symmetry and searched for lower magnetic states in small cells. Those phases were picked from lists of known and predicted crystals by earlier calculations and learned potentials' estimates, so one may have been missed. Unmeasured cells that seem to be only the host with a little of the guest weren't counted.", "Between the charges −3 and −5 this As's Bader charge changes by only 0.04 e, so the carriers that make that difference probably lie mostly on the host's atoms."], "on HSE06": ["Our DFT code then relaxed the perfect cell and eleven of the defect's structures in HSE06, on the same lattice. The perfect cell's atoms moved by up to 0.02 Å, which gained 0.05 eV, and the defect's structures were given the same moves beforehand. The valence-band top and the gap of 5.53 eV are HSE06's by our DFT code for the crystal's own cell, whose atoms were relaxed likewise, but on a k-mesh and with its symmetry kept. That widened the gap by 0.03 eV.", "The study in r²SCAN has these doubts. At a charge of −5, but for the move of the conduction-band bottom to HSE06's, electrons are bound hardly more deeply than in the perfect crystal, if at all, and may lie on the host. So that charge isn't counted. At a charge of +5 a lower form was found that couldn't be counted, so its energy and levels aren't settled. Whether a charge more negative than −3 is stable isn't known, since that turns on an energy that this method can't give. The hybrid started only from its structures, so a level beside a charge of +5 and −5 isn't settled here either.", "At each structure's end our DFT code searched for a lower electronic state, with the net spin free. The atoms were held in that search, so it can miss a state that is lower only once they have moved. For the states that count it found none more than 0.03 eV lower.", "With r²SCAN, VASP also relaxed the states that are stable or nearly so in a larger supercell, of 192 atoms whose images lie 14.4 Å apart, and corrected them likewise. That changed their energies by +0.88 eV at +5, +0.85 eV at +4, +0.27 eV at +3, 0.00 eV at +2, 0.00 eV at +1, −0.02 eV at 0, +0.18 eV at −1, −0.09 eV at −2, −0.14 eV at −3, −0.25 eV at −4 and −0.35 eV at −5. HSE06 wasn't run in that cell, and its energies at those charges are given the same changes. A still larger cell might move a level by up to as much again, either way. Any other charge takes the change of the nearest one that was repeated.", "As the Fermi level rises through the gap, the defect's charge seems to go from +5 to +3, then +1, then −3, then −5. (+5/+3) isn't settled, and came out 2.21 eV above the valence-band top and 3.32 eV below the conduction-band bottom. It takes more than one electron at once (negative U), and there the charge +4 lies 0.82 eV higher. (+3/+1) lies 3.22 eV above the valence-band top and 2.31 eV below the conduction-band bottom. It takes more than one electron at once (negative U), and there the charge +2 lies 0.68 eV higher. (+1/−3) lies 3.68 eV above the valence-band top and 1.84 eV below the conduction-band bottom. It takes more than one electron at once (negative U), and there the charge 0 lies 0.44 eV higher, −1 lies 0.41 eV higher and −2 lies 0.50 eV higher. (−3/−5) isn't settled, and came out 4.96 eV above the valence-band top and 0.57 eV below the conduction-band bottom. It takes more than one electron at once (negative U), and there the charge −4 lies 0.11 eV higher.", "Counting from the valence-band top, the study from r²SCAN's energies, in HSE06's gap of 5.50 eV on r²SCAN's structure, has (+5/+3) at 2.05 eV; (+3/+1) at 3.08 eV; (+1/−3) at 3.56 eV; (−3/−5) at 4.92 eV. Not all of that study's levels are settled.", "At a charge of −3, it has 5 Zr at 2.48 to 3.00 Å and 6 O at 2.74 to 3.03 Å, and one O atom has moved 2.9 Å away from it. At a charge of −5, it has 4 Zr at 2.48 to 2.84 Å and 5 O at 2.75 to 2.94 Å, and one O atom has moved 3.0 Å away from it. At a charge of +1, it has 2 O at 1.82 to 1.87 Å, and one Zr atom has moved 1.3 Å away from it. At a charge of +3, it has 3 O at 1.73 to 1.81 Å, and one Zr atom has moved 1.6 Å away from it. At a charge of +5, it has 6 O at 1.79 to 1.82 Å, and one O atom has moved 0.9 Å towards it.", "At a charge of −1 it can rearrange, but the best such structure that was found misses being stable by 0.41 eV where it comes nearest: it has 1 O at 1.93 Å, and one O atom has moved 1.9 Å away from it.", "The defect's own relaxation in HSE06 gained 0.05 eV at +5, 0.05 eV at +4, 0.05 eV at +3, 0.05 eV at +2, 0.04 eV at +1, 0.03 eV at 0, 0.05 eV at −1, 0.06 eV at −2, 0.05 eV at −3, 0.05 eV at −4 and 0.05 eV at −5.", "The following capture's numbers are only for information, and aren't settled, since one of its two states isn't counted as stable. At a charge of 0 the defect can capture a hole from the valence-band top, which frees 4.12 eV. The atoms then rearrange, by 24.2 amu^½ Å in mass-weighted distance, and give 1.88 eV to phonons, so the emission peaks at 2.24 eV. Of that relaxation, 0.34 eV is the correction for the cell's size, mostly for the ions' polarisation beyond it. The motion and its forces are only those within the cell. An atom moves by 1.5 Å or more, even to the nearest copy of the final structure. By the forces that set off that motion, the phonons' mean energy is 41 meV, and so the Huang–Rhys factor is 46. That makes the band 0.65 eV wide at half its height in the cold, and 0.81 eV at 300 K. The two states' parabolas cross 0.67 eV up, which is the classical barrier to capture without light. Any error in HSE06's gap passes into these energies. This capture is at the level (+1/0), 4.12 eV above the valence-band top and 1.40 eV below the conduction-band bottom. That isn't among the levels above, since the state at a charge of 0 misses being stable by 0.44 eV where it comes nearest. In that state, with one unpaired electron and 40% of the atoms' spin on one As, it has 2 O at 1.98 to 2.04 Å and 1 Zr at 2.41 Å, and one O atom has moved 0.9 Å away from it.", "At a charge of +5 the search's last stage found a form 0.7 eV lower in PBEsol. It isn't counted, since it moved atoms too far out for this cell, may have distorted the crystal as a whole, or didn't settle in r²SCAN, so such a state isn't ruled out, and the energy and levels at that charge may be off by as much. At a charge of +5 the correction for the cell's size is 1.2 eV. It takes the charge as a point, and hasn't been tested here at so high a charge, so what rests on that state is less sure than usual.", "HSE06 often makes so wide a gap too narrow, by a few tenths of an eV or, in the widest, by over 2 eV, so levels may lie further from one edge or both than is given, and one just inside the true gap may be missed."], "on DD-RSH-CAM": ["Our DFT code then relaxed the perfect cell and eleven of the defect's structures in DD-RSH-CAM, on the same lattice. The perfect cell's atoms moved by up to 0.06 Å, which gained 0.20 eV, and the defect's structures were given the same moves beforehand. The valence-band top and the gap of 6.48 eV are DD-RSH-CAM's by our DFT code for the crystal's own cell, whose atoms were relaxed likewise, but on a k-mesh and with its symmetry kept. That widened the gap by 0.08 eV. DD-RSH-CAM's share of exact exchange falls from 100% at short range to 20% at long range, which is the inverse of the crystal's electronic permittivity, and is half way between at 0.3 Å. Where a band edge is made of d levels whose shell isn't full, DD-RSH-CAM's gap can be far too wide: by 1 to 3 eV in the monoxides from MnO to NiO (Liu et al., 2020, J. Phys.: Condens. Matter 32, 015502). In our tests it is 0.7 eV too wide in TiO₂, whose shell is empty, and in LiCoO₂, whose cobalt has no moment, it is 6.5 eV where HSE06 gives 4.2.", "The study in r²SCAN has these doubts. At a charge of −5, but for the move of the conduction-band bottom to HSE06's, electrons are bound hardly more deeply than in the perfect crystal, if at all, and may lie on the host. So that charge isn't counted. At a charge of +5 a lower form was found that couldn't be counted, so its energy and levels aren't settled. Whether a charge more negative than −3 is stable isn't known, since that turns on an energy that this method can't give. The hybrid started only from its structures, so a level beside a charge of +5 and −5 isn't settled here either.", "At each structure's end our DFT code searched for a lower electronic state, with the net spin free. The atoms were held in that search, so it can miss a state that is lower only once they have moved. For the states that count it found none more than 0.03 eV lower.", "With r²SCAN, VASP also relaxed the states that are stable or nearly so in a larger supercell, of 192 atoms whose images lie 14.4 Å apart, and corrected them likewise. That changed their energies by +0.88 eV at +5, +0.85 eV at +4, +0.27 eV at +3, 0.00 eV at +2, 0.00 eV at +1, −0.02 eV at 0, +0.18 eV at −1, −0.09 eV at −2, −0.14 eV at −3, −0.25 eV at −4 and −0.35 eV at −5. DD-RSH-CAM wasn't run in that cell, and its energies at those charges are given the same changes. A still larger cell might move a level by up to as much again, either way. Any other charge takes the change of the nearest one that was repeated.", "As the Fermi level rises through the gap, the defect's charge seems to go from +5 to +3, then +1, then −3, then −5. (+5/+3) isn't settled, and came out 3.02 eV above the valence-band top and 3.46 eV below the conduction-band bottom. It takes more than one electron at once (negative U), and there the charge +4 lies 0.87 eV higher. (+3/+1) lies 3.95 eV above the valence-band top and 2.53 eV below the conduction-band bottom. It takes more than one electron at once (negative U), and there the charge +2 lies 0.83 eV higher. (+1/−3) lies 4.34 eV above the valence-band top and 2.14 eV below the conduction-band bottom. It takes more than one electron at once (negative U), and there the charge 0 lies 0.59 eV higher, −1 lies 0.58 eV higher and −2 lies 0.54 eV higher. (−3/−5) isn't settled, and came out 5.58 eV above the valence-band top and 0.90 eV below the conduction-band bottom. It takes more than one electron at once (negative U), and there the charge −4 lies 0.10 eV higher.", "Counting from the valence-band top, the study from r²SCAN's energies, in HSE06's gap of 5.5 eV, has (+5/+3) at 2.05 eV; (+3/+1) at 3.08 eV; (+1/−3) at 3.56 eV; (−3/−5) at 4.92 eV. That puts (+5/+3) 3.45 eV, (+3/+1) 2.41 eV, (+1/−3) 1.94 eV and (−3/−5) 0.58 eV below HSE06's conduction-band bottom. Not all of that study's levels are settled.", "At a charge of −3, it has 5 Zr at 2.49 to 3.02 Å and 6 O at 2.74 to 3.01 Å, and one O atom has moved 2.9 Å away from it. At a charge of −5, it has 4 Zr at 2.49 to 2.89 Å and 6 O at 2.75 to 3.03 Å, and one O atom has moved 3.0 Å away from it. At a charge of +1, it has 2 O at 1.80 to 1.85 Å, and one Zr atom has moved 1.3 Å away from it. At a charge of +3, it has 3 O at 1.71 to 1.80 Å, and one Zr atom has moved 1.6 Å away from it. At a charge of +5, it has 6 O at 1.79 to 1.82 Å, and one O atom has moved 0.9 Å towards it.", "At a charge of −1 it can rearrange, but the best such structure that was found misses being stable by 0.58 eV where it comes nearest: it has 1 O at 1.91 Å, and one O atom has moved 1.8 Å away from it.", "The defect's own relaxation in DD-RSH-CAM gained 0.26 eV at +5, 0.26 eV at +4, 0.19 eV at +3, 0.18 eV at +2, 0.15 eV at +1, 0.12 eV at 0, 0.18 eV at −1, 0.22 eV at −2, 0.22 eV at −3, 0.21 eV at −4 and 0.22 eV at −5.", "The following capture's numbers are only for information, and aren't settled, since one of its two states isn't counted as stable. At a charge of −5 the defect can capture a hole from the valence-band top, which frees 5.47 eV. The atoms then move, by 4.8 amu^½ Å in mass-weighted distance, and give 0.82 eV to phonons, so the emission peaks at 4.66 eV. Of that relaxation, 0.14 eV is the correction for the cell's size, mostly for the ions' polarisation beyond it. The motion and its forces are only those within the cell. By the forces that set off that motion, the phonons' mean energy is 52 meV, and so the Huang–Rhys factor is 16. That makes the band 0.49 eV wide at half its height in the cold, and 0.56 eV at 300 K. The two states' parabolas cross 6.6 eV up, which is the classical barrier to capture without light. Any error in DD-RSH-CAM's gap passes into these energies. This capture is at the level (−4/−5), 5.47 eV above the valence-band top and 1.00 eV below the conduction-band bottom. That isn't among the levels above, since the state at a charge of −4 misses being stable by 0.10 eV where it comes nearest. In that state, with one unpaired electron and 65% of the atoms' spin on two Zr, it has 5 Zr at 2.52 to 3.02 Å and 7 O at 2.74 to 3.06 Å, and one O atom has moved 3.0 Å away from it.", "At a charge of +5 the search's last stage found a form 0.7 eV lower in PBEsol. It isn't counted, since it moved atoms too far out for this cell, may have distorted the crystal as a whole, or didn't settle in r²SCAN, so such a state isn't ruled out, and the energy and levels at that charge may be off by as much. At a charge of +5 the correction for the cell's size is 1.1 eV. It takes the charge as a point, and hasn't been tested here at so high a charge, so what rests on that state is less sure than usual."]}, "run_times": ["HSE06 single point, with a search for lower states, in our DFT code, 2 runs (96 to 97 atoms): 419 to 512 s each on 8 vCPUs (AMD EPYC, Intel Xeon).", "HSE06 relaxation, with a search for lower states, in our DFT code, 13 runs (96 to 97 atoms): 405 to 2,900 s each on 8 vCPUs (AMD EPYC, Intel Xeon).", "HSE06 band edges of the host in our DFT code (12 atoms): 16 s on 16 vCPUs (AMD EPYC).", "HSE06 relaxation of the host's own cell in our DFT code (12 atoms): 37 s on 8 vCPUs (AMD EPYC).", "HSE06 band edges of the host in our DFT code (12 atoms): 73 s on 8 vCPUs (Intel Xeon).", "DD-RSH-CAM single point, with a search for lower states, in our DFT code, 2 runs (96 to 97 atoms): 782 to 825 s each on 8 vCPUs (AMD EPYC).", "DD-RSH-CAM relaxation, with a search for lower states, in our DFT code, 12 runs (96 to 97 atoms): 855 to 3,461 s each on 8 vCPUs (AMD EPYC, Intel Xeon).", "DD-RSH-CAM band edges of the host in our DFT code (12 atoms): 26 s on 16 vCPUs (AMD EPYC).", "DD-RSH-CAM relaxation of the host's own cell in our DFT code (12 atoms): 79 s on 8 vCPUs (AMD EPYC).", "DD-RSH-CAM band edges of the host in our DFT code (12 atoms): 36 s on 8 vCPUs (AMD EPYC).", "HSE06 single point of a reference in our DFT code (2 atoms): 57 s on 8 vCPUs (AMD EPYC).", "r²SCAN single point, with a search for lower states, in our DFT code, 6 runs (96 to 97 atoms): 56 to 135 s each on 8 vCPUs (AMD EPYC, Intel Xeon).", "r²SCAN single point of a reference in our DFT code (2 atoms): 6 s on 8 vCPUs (AMD EPYC).", "G₀W₀ of the host in our DFT code (12 atoms): 18 s on 16 vCPUs (AMD EPYC).", "G₀W₀ of a doped supercell in our DFT code, 5 runs (97 atoms): 97 to 297 s each on 16 vCPUs (Intel Xeon)."]}